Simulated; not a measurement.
{"formula": "BaCrC", "space_group": "P4/nmm", "property": "magnetic ground state among collinear orders", "method": {"name": "r²SCAN+rVV10", "program": "dft", "known_error": "On metals of V to Ni other than oxides and halides in our tests, it told rightly whether a magnet has a net moment or is an antiferromagnet in 82 of 96, made strong magnets' net moments 14% too large on average, and gave moments to 13 of 22 that have no magnetic order. Its competing phases and elements may have used any of our builds. Put on one zero, their energies agreed within 0.13 meV per atom in nine of ten, but about one magnetic run in fifty ended in another state."}, "notes": ["The moments are spins alone, and a site's is that within a sphere whose radius is about 0.4 of its atom's shortest bond.", "r²SCAN puts the magnetic metals Cr, Fe and Co too low in energy beside many of their compounds, so one that has been made can seem unstable, most of all where that element is among its competing phases.", "Plain r²SCAN's moments in the antiferromagnetic metals that we tested were about right where the measured ones are large, but 1 to 2 μB too high where those are about 2 μB or less. Plain r²SCAN also gives moments, small or large, to many metals that have no magnetic order."], "caution": "Some of these results are doubtful; see the notes after them.", "structure": {"origin_choice": 2, "cell": {"a": 3.739, "c": 9.508}, "sites": [["Ba", "2c", 0.25, 0.25, 0.2908], ["Cr", "2a", 0.75, 0.25, 0], ["C", "2c", 0.25, 0.25, 0.9188]], "relaxed_in": "r²SCAN+rVV10", "starting_structure": "a guess, made by putting other elements into a known structure and scaling its cell"}, "values": {"magnetic_order": "antiferromagnetic", "kind_of_order_is_decided_in_this_method": true, "net_moment_μB_per_formula_unit": 0.0, "site_moments_μB": {"Ba": [0.18, -0.18], "Cr": [1.9, -1.9], "C": [0.25, -0.25]}, "list_of_orders": [{"order": "the ground state's order (spins opposed in none of the Cr–Cr pairs at 2.61 Å and all at 9.65 Å)", "energy_meV_per_magnetic_atom": -51}, {"order": "parallel spins", "energy_meV_per_magnetic_atom": 0}, {"order": "spins opposed in all of the Cr–Cr pairs at 2.61 Å and none at 9.65 Å", "energy_meV_per_magnetic_atom": 16.8}, {"order": "spins opposed in all of the Cr–Cr pairs at 2.61 Å and all at 9.65 Å", "energy_meV_per_magnetic_atom": 20}]}, "ground_state": {"method": "r²SCAN+rVV10", "program": "dft", "energy_above_hull_meV_per_atom": 111}, "notes_on_the_results": {"notes": ["By their coarse meshes of k-points, the list's energies can be several meV off.", "Spins are parallel out to 8.36 Å, and opposed in all of the Cr–Cr pairs at 9.51 Å and in none at 9.53 Å. The spins form alternating (001) layers, 9.5 Å apart.", "This is the lowest state found from 16 collinear starts. The list's distances and energies, per Cr, are from rougher runs with fewer k-points, on the structure relaxed from parallel spins. With the two compared states relaxed and with the full k-points, this state lies 56 meV per Cr below parallel spins. The list leaves out further states, from +47 up."]}}